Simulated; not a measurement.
{"formula": "Ba2DyNbO6", "space_group": "Fm-3m", "property": "Bader charges", "method": {"name": "r²SCAN, with Bader's analysis of the density", "program": "our DFT code", "known_error": "In our tests on ten compounds of lanthanides with 4f in the core, our DFT code's charge on the lanthanide was 0.03 to 0.08 e higher than VASP's, and no other element's differed by more."}, "notes": ["A Bader charge is not an oxidation state: in a salt it's usually smaller, and in an alloy it also counts how the atoms share the space.", "Our own script averages the atoms' charges, and gives any maximum of the density on a bond between two like atoms of a non-metal or metalloid to those atoms.", "The remaining notes are on the crystal's structure and ground state.", "Dy is calculated as trivalent, with its 4f electrons held in the core, so their moment and levels are left out. Its PAW file is pslibrary's, regenerated with an added f projector that was set by agreement with VASP.", "The gap in r²SCAN is usually too narrow, but the 4f levels that are left out, above all Pr's and Tb's, can really lie inside a wide gap, and make the real one narrower still."], "structure": {"cell": {"a": 8.461}, "sites": [["Ba", "8c", 0.25, 0.25, 0.25], ["Dy", "4a", 0, 0, 0], ["Nb", "4b", 0.5, 0.5, 0.5], ["O", "24e", 0.2642, 0, 0]], "relaxed_in": "r²SCAN", "starting_structure": "a calculated one from the Materials Project"}, "values": {"mean_charges_e": {"Ba": 1.59, "Dy": 2.16, "Nb": 2.87, "O": -1.37}, "mean_basin_volumes_Å3": {"Ba": 23.1, "Dy": 12.8, "Nb": 8.7, "O": 14.0}}, "ground_state": {"method": "r²SCAN", "program": "our DFT code", "energy_above_hull_meV_per_atom": 0, "magnetic_order_without_4f_moments": "none"}, "run_times": {"this_property": ["Our DFT code, r²SCAN single point with Bader charges (10 atoms, 7×7×7 k-mesh): 10 s on 4 vCPUs (AMD EPYC)."]}}